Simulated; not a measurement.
{"formula": "SrNiSb", "space_group": "P-6m2", "property": "Bader charges", "method": {"name": "r²SCAN+rVV10, with Bader's analysis of the density", "program": "our DFT code", "known_error": "In our tests on over 100 crystals, our DFT code's and VASP's mean charges of an element differed by 0.01 e in the median, and by about 0.3 e at most, in perchlorates, where our DFT code's match a calculation with all the electrons."}, "notes": ["A Bader charge is not an oxidation state: in a salt it's usually smaller, and in an alloy it also counts how the atoms share the space.", "Our own script averages the atoms' charges, and gives any maximum of the density on a bond between two like atoms of a non-metal or metalloid to those atoms.", "Electrons between the atoms, as in an electride, count as an atom's unless the density has a maximum there.", "The values leave out spin–orbit coupling."], "values": {"mean_charges_e": {"Sr": 1.4, "Ni": -0.51, "Sb": -0.89}, "mean_basin_volumes_Å3": {"Sr": 19.8, "Ni": 21.1, "Sb": 34.0}}, "structure": {"cell": {"a": 4.314, "c": 4.642}, "sites": [["Sr", "1a", 0, 0, 0], ["Ni", "1d", "1/3", "2/3", 0.5], ["Sb", "1f", "2/3", "1/3", 0.5]], "relaxed_in": "r²SCAN+rVV10", "starting_structure": "a calculated one from the Alexandria database"}, "ground_state": {"method": "r²SCAN+rVV10", "program": "our DFT code", "energy_above_hull_meV_per_atom": 73, "magnetic_order": "none"}, "run_times": {"this_property": ["Our DFT code, r²SCAN+rVV10 single point with Bader charges (3 atoms, 15×15×15 k-mesh): 21 s on 4 vCPUs (Intel Xeon)."]}}